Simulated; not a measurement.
{"formula": "Ti2PtGe2", "space_group": "C2/m", "property": "band gap", "method": {"name": "HSE06, without phonons or spin–orbit coupling", "program": "our DFT code", "known_error": "In our tests HSE06 closed several narrow gaps, of up to 0.3 eV, and an optical one of 0.75 eV. A zero can also be false where the real crystal has a lower symmetry."}, "structure": {"cell": {"a": 9.713, "b": 3.949, "c": 9.398, "beta": 116.04}, "sites": [["Ti", "4i", 0.011, 0, 0.1848], ["Ti", "4i", 0.175, 0, 0.6019], ["Pt", "4i", 0.2916, 0, 0.1726], ["Ge", "4i", 0.361, 0, 0.942], ["Ge", "4i", 0.447, 0, 0.6071]], "relaxed_in": "r²SCAN", "starting_structure": "a guess, made by putting other elements into a known structure and scaling its cell"}, "values": {"band_gap_eV": 0.0, "band_gap_with_spin_orbit_eV": null}, "ground_state": {"method": "r²SCAN", "program": "our DFT code", "energy_above_hull_meV_per_atom": 177, "band_gap_eV": 0.0, "band_gap_with_spin_orbit_eV": 0.0, "magnetic_order": "none"}, "repeats": [{"of": "relaxation and ground state", "report": ["Where the record gives no value, any figure that this repeat has for it isn't a value either.", "VASP relaxed Ti₂PtGe₂ again in r²SCAN, from our DFT code's structure but with its own starting spins, with VASP's own PAW files and energies of the elements. Our DFT code's values are in brackets.", "It has space group C2/m, with a = 9.727 Å (9.713 Å), b = 3.939 Å (3.949 Å), c = 9.420 Å (9.398 Å), β = 116.05° (116.04°), and no atom shifted by more than 0.013 Å within the cell.", "Formation energy: −0.677 eV per atom (−0.673).", "Volume: 16.21 Å³ per atom (16.20).", "Gap in HSE06: 0.00 eV (0.00).", "Gap in r²SCAN: 0.00 eV (0.00)."], "run_times": {"this_calculation": ["The learned potential PET-OMat, finite-difference Hessian to precondition DFT's relaxation (10 atoms): 15 s on 4 vCPUs (AMD EPYC).", "Our DFT code, HSE06 single point with band energies (10 atoms, 25 k-points, bands at 3 k-points): 11 s on 16 vCPUs (AMD EPYC)."]}}], "notes_on_the_results": {"notes": ["HSE06 with spin–orbit coupling wasn't run, since so plain a metal would have no gap with it either."]}, "run_times": {"this_property": ["Our DFT code, HSE06 single point with band energies (10 atoms, 120 k-points, bands at 13 k-points): 28 s on 16 vCPUs (AMD EPYC)."]}}